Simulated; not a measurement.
{"formula": "CaAg2Zn2", "space_group": "I4/mmm", "property": "Bader charges", "method": {"name": "r²SCAN, with Bader's analysis of the density", "program": "our DFT code", "known_error": "In our tests on over 100 crystals, our DFT code's and VASP's mean charges of an element differed by 0.01 e in the median, and by about 0.3 e at most, in perchlorates, where our DFT code's match a calculation with all the electrons."}, "notes": ["Sites are numbered by element in the order of the structure's list, and are given only where an element's atoms differ by 0.05 e or more.", "A Bader charge is not an oxidation state: in a salt it's usually smaller, and in an alloy it also counts how the atoms share the space.", "Our own script averages the atoms' charges, and gives any maximum of the density on a bond between two like atoms of a non-metal or metalloid to those atoms.", "Electrons between the atoms, as in an electride, count as an atom's unless the density has a maximum there."], "values": {"mean_charges_e": {"Ca": 1.43, "Ag": -0.65, "Zn": -0.06}, "charges_of_unlike_sites_e": {"Ag1": -0.44, "Ag2": -0.86, "Zn1": 0.05, "Zn2": -0.17}, "mean_basin_volumes_Å3": {"Ca": 15.0, "Ag": 24.4, "Zn": 18.6}}, "structure": {"cell": {"a": 4.194, "c": 22.949}, "sites": [["Ca", "4e", 0, 0, 0.1254], ["Ag", "4c", 0, 0.5, 0], ["Ag", "4e", 0, 0, 0.3192], ["Zn", "4d", 0, 0.5, 0.25], ["Zn", "4e", 0, 0, 0.4299]], "relaxed_in": "r²SCAN", "starting_structure": "a calculated one from the Alexandria database"}, "ground_state": {"method": "r²SCAN", "program": "our DFT code", "energy_above_hull_meV_per_atom": 58, "magnetic_order": "none"}, "run_times": {"this_property": ["Our DFT code, r²SCAN single point with Bader charges (10 atoms, 576 k-points): 41 s on 4 vCPUs (Intel Xeon)."]}}